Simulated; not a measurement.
{"formula": "Sr12Co10O27", "space_group": "P1", "property": "effective masses", "method": {"name": "r²SCAN+U without spin–orbit coupling or phonons, as the bare bands' conductivity masses, averaged over each edge's carriers at 300 K", "program": "The DFT code and BoltzTraP2 26.3.1"}, "notes": ["A carrier's mass is the harmonic mean over directions.", "The distance to the next band is the least at one k-point, among the states within 0.1 eV of the edge.", "A density-of-states mass is that of one band with both spins which would hold as many carriers.", "The moments are held in their order, which a real crystal may have lost at 300 K. Another order, even of nearly the same energy, can halve or double a heavy mass.", "Values are capped at 50 mₑ. A heavier mass is only rough, and the interpolation's noise can make it far too light.", "The calculated cell is nearly 2 copies of a smaller one. That folds the bands, so the next band can be the same one, brought from another wavevector.", "These masses can depend strongly on the U, and with the same U two codes differed by a quarter in one of our tests. Real carriers in such a crystal may hop as small polarons, which are left out.", "The remaining notes are on the crystal's structure and ground state.", "In our tests on oxides, the gap in r²SCAN with a U missed measured ones by 0.5 eV on average, and was about as often too wide as too narrow.", "r²SCAN+U can choose the wrong magnetic order, or give one to a crystal that really has none."], "caution": "Some of these results are doubtful; see the notes after them.", "values": {"electron_mass_mₑ": "over 50", "electron_masses_by_direction_mₑ": {"at 16° from [10−1]": "over 50", "at 19° from b": "over 50", "at 10° from [111]": "over 50"}, "electron_density_of_states_mass_mₑ": 17, "effective_density_of_conduction_states_at_300_K_per_cm3": 1.8e+21, "distance_to_the_next_conduction_band_of_its_spin_eV": 0.15, "distance_to_the_conduction_bottom_of_the_other_spin_eV": 0.01, "hole_mass_mₑ": 27, "hole_masses_by_direction_mₑ": {"at 23° from [1−11]": 15, "at 13° from c": 40, "at 11° from the normal to the ac plane": "over 50"}, "hole_density_of_states_mass_mₑ": 13, "effective_density_of_valence_states_at_300_K_per_cm3": 1.2e+21, "distance_to_the_next_valence_band_of_its_spin_eV": 0.02, "distance_to_the_valence_top_of_the_other_spin_eV": 0.0}, "structure": {"cell": {"a": 9.384, "b": 9.422, "c": 10.043, "alpha": 90.31, "beta": 117.68, "gamma": 119.58}, "sites": [["Sr", "1a", 0, 0, 0], ["Sr", "1a", 0.0051, 0.4994, 0.499], ["Sr", "1a", 0.187, 0.9157, 0.7448], ["Sr", "1a", 0.1836, 0.4097, 0.2489], ["Sr", "1a", 0.3546, 0.137, 0.5079], ["Sr", "1a", 0.374, 0.649, 0.0143], ["Sr", "1a", 0.4484, 0.5478, 0.7365], ["Sr", "1a", 0.465, 0.055, 0.2408], ["Sr", "1a", 0.627, 0.2708, 0.0093], ["Sr", "1a", 0.6368, 0.7833, 0.4992], ["Sr", "1a", 0.8191, 0.6968, 0.2562], ["Sr", "1a", 0.8214, 0.1841, 0.7461], ["Co", "1a", 0.0343, 0.6674, 0.0599], ["Co", "1a", 0.2176, 0.2524, 0.8336], ["Co", "1a", 0.2221, 0.7573, 0.3379], ["Co", "1a", 0.4066, 0.3446, 0.1238], ["Co", "1a", 0.4142, 0.849, 0.6267], ["Co", "1a", 0.6022, 0.4417, 0.4131], ["Co", "1a", 0.6045, 0.9423, 0.9163], ["Co", "1a", 0.7936, 0.5439, 0.6909], ["Co", "1a", 0.8227, 0.0452, 0.2128], ["Co", "1a", 1.0014, 0.1475, 0.5358], ["O", "1a", 0.1133, 0.3567, 0.6903], ["O", "1a", 0.1258, 0.8725, 0.2023], ["O", "1a", 0.1596, 0.3112, 0.9812], ["O", "1a", 0.1656, 0.8128, 0.4823], ["O", "1a", 0.2848, 0.7085, 0.1919], ["O", "1a", 0.2869, 0.2105, 0.6931], ["O", "1a", 0.3015, 0.1351, 0.9798], ["O", "1a", 0.307, 0.6416, 0.4789], ["O", "1a", 0.3432, 0.7419, 0.7685], ["O", "1a", 0.3442, 0.2417, 0.272], ["O", "1a", 0.4778, 0.4522, 0.9816], ["O", "1a", 0.4798, 0.9542, 0.4807], ["O", "1a", 0.5118, 0.5509, 0.2694], ["O", "1a", 0.521, 0.0605, 0.7715], ["O", "1a", 0.5343, 0.9839, 0.0565], ["O", "1a", 0.5391, 0.4902, 0.5593], ["O", "1a", 0.6567, 0.3799, 0.2692], ["O", "1a", 0.6606, 0.8818, 0.768], ["O", "1a", 0.7095, 0.838, 0.06], ["O", "1a", 0.71, 0.3383, 0.5707], ["O", "1a", 0.8219, 0.9435, 0.37], ["O", "1a", 0.8553, 0.6512, 0.5461], ["O", "1a", 0.8564, 0.1463, 0.0601], ["O", "1a", 0.9583, 0.5444, 0.1813], ["O", "1a", 0.9657, 0.047, 0.6878], ["O", "1a", 0.9941, 0.2504, 0.3775], ["O", "1a", 0.9726, 0.712, 0.8752]], "relaxed_in": "r²SCAN+U (U = 2.3 eV on Co)", "starting_structure": "a calculated one from the Materials Project"}, "ground_state": {"method": "r²SCAN+U", "program": "dft", "energy_above_hull_meV_per_atom": 12, "magnetic_order": "ferrimagnetic"}, "notes_on_the_results": {"notes": ["Electrons: 300 mₑ at 16° from [10−1], 460 at 19° from b and 680 at 10° from [111], with a harmonic mean of 430. Their density-of-states mass, that of one band with both spins which would hold as many carriers as all their valleys do, is 17.3 mₑ. At the edge's own wavevector, the next band of its spin lies 0.21 eV higher. Among the states within 0.1 eV of the edge, that vertical distance falls to about 0.15 eV. The other spin's edge lies about 0.01 eV higher.", "Holes: 14.7 mₑ at 23° from [1−11], 39.5 at 13° from c and 63 at 11° from the normal to the ac plane, with a harmonic mean of 27.5. Their density-of-states mass, that of one band with both spins which would hold as many carriers as all their valleys do, is 13.2 mₑ. At the edge's own wavevector, the next band of its spin lies 0.13 eV lower. Among the states within 0.1 eV of the edge, that vertical distance falls to about 0.02 eV. The other spin's edge lies at about the same level.", "The gap of these bands, 1.05 eV, is well under HSE06's, 2.35, but HSE06 can overstate the gaps of such compounds, so either may be the nearer.", "The remaining notes are on the crystal's structure and ground state.", "Its opposed Co moments are equal, as in an antiferromagnet, and it counts as ferrimagnetic only because no symmetry relates their sites."], "on_the_method": {"known_error": "We have no test on magnets or on bands as narrow as its electrons' and holes', whose masses depend strongly on the functional and the U, and whose real carriers often hop as small polarons."}}, "run_times": {"this_property": ["r²SCAN+U single point with band energies, 7 runs (49 atoms, 4×4×4 k-mesh, spin-polarised): from 2.8 min (bands at 2 k-points) to 13 min (bands at 160 k-points) on 16 vCPUs, summing to 57 min.", "BoltzTraP2, band interpolation and Boltzmann transport (49 atoms, 22 bands, 238 irreducible k-points): 6 s on 4 vCPUs (AMD EPYC).", "Together these used 15 vCPU-hours."]}}